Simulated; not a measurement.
{"formula": "GdFe5P3", "space_group": "Pnma", "property": "electric field gradients and quadrupole couplings", "method": {"name": "r²SCAN", "program": "dft", "known_error": "In our tests on 74 crystals, none a known magnet or with a U, 83 quadrupole couplings lay typically 10% from the measured ones, but small ones can be far off, and in four salts with nearly degenerate d orbitals Fe's Mössbauer splittings were mostly 1.6 to 3 times too large."}, "notes": ["The gradients are for atoms at rest. Vzz is the tensor's principal value of largest size. A coupling is the size of eQVzz/h, for the isotope's tabulated quadrupole moment Q (Stone, IAEA, INDC(NDS)-0833, 2021). A site's number counts its element's sites in the structure's order.", "Spin–orbit coupling is left out, which can move the gradients at and beside Gd. In our tests it moved some heavy elements' by next to nothing, and Bi's in Bi₂Se₃ by over half.", "The gradient at Gd is less sure than the known error says: in our tests on three metals, Gd's was 0.4 to 1.6 times the measured one.", "The gradients are those of the magnetic state, whose order, uneven filling of the orbitals or slight distortion can give a site a gradient or an asymmetry that the structure's symmetry forbids. Where it makes a site's atoms differ, the largest is given. An NQR line leaves out the hyperfine field of that order, which would split it.", "The remaining notes are on the crystal's structure and ground state.", "r²SCAN puts the magnetic metals Cr, Fe and Co too low in energy beside many of their compounds, so one that has been made can seem unstable, most of all where that element is among its competing phases.", "r²SCAN can give a metal moments that are too large, or that the real one lacks, and can choose the wrong order."], "caution": "Some of these results are doubtful; see the notes after them.", "structure": {"cell": {"a": 12.338, "b": 3.637, "c": 10.788}, "sites": [["Gd", "4c", 0.2076, 0.25, 0.0879], ["Fe", "4c", 0.1823, 0.25, 0.7906], ["Fe", "4c", 0.1895, 0.25, 0.3814], ["Fe", "4c", 0.4354, 0.25, 0.9639], ["Fe", "4c", 0.4774, 0.25, 0.2204], ["Fe", "4c", 0.4967, 0.25, 0.5901], ["P", "4c", 0.1151, 0.25, 0.5889], ["P", "4c", 0.3779, 0.25, 0.7641], ["P", "4c", 0.3799, 0.25, 0.4115]], "relaxed_in": "r²SCAN", "starting_structure": "a calculated one from the Materials Project"}, "values": {"sites": {"Gd": {"Vzz_1e21_V_per_m2": -3.14, "asymmetry": 0.59, "Vzz_axis": "at 40° to its shortest bond (to P)", "isotope": "155Gd", "quadrupole_coupling_size_MHz": 96.5, "highest_NQR_line_MHz": 50.9}, "Fe1": {"Vzz_1e21_V_per_m2": -1.58, "asymmetry": 0.18}, "Fe2": {"Vzz_1e21_V_per_m2": -1.22, "asymmetry": 0.71}, "Fe3": {"Vzz_1e21_V_per_m2": -1.4, "asymmetry": 0.23}, "Fe4": {"Vzz_1e21_V_per_m2": -5.6, "asymmetry": 0.12}, "Fe5": {"Vzz_1e21_V_per_m2": 1.62, "asymmetry": 0.22}, "P1": {"Vzz_1e21_V_per_m2": -1.66, "asymmetry": 0.51}, "P2": {"Vzz_1e21_V_per_m2": -2.06, "asymmetry": 0.83}, "P3": {"Vzz_1e21_V_per_m2": 1.41, "asymmetry": 0.08}}}, "ground_state": {"method": "r²SCAN", "program": "dft", "energy_above_hull_meV_per_atom": 21, "magnetic_order": "antiferromagnetic"}, "notes_on_the_results": {"notes": ["At Fe1, Fe2, Fe3, Fe4, Fe5, P1, P2 and P3, a coarser mesh of k-points may change the gradient by up to a quarter, or by 0.04 × 10²¹ V/m² where it is small.", "Where the asymmetry is near 1, Vzz's sign and axis say little."]}, "run_times": {"this_property": ["r²SCAN single point with electric field gradients, with its SCF unconverged, 2 runs (36 atoms, spin-polarised): 20 min (108 k-points) and 43 min (224 k-points) on 16 vCPUs (Intel Xeon).", "r²SCAN single point with electric field gradients, 2 runs (36 atoms, spin-polarised): 4.8 min (108 k-points) and 9.9 min (224 k-points) on 16 vCPUs (Intel Xeon).", "Together these used 21 vCPU-hours."]}}